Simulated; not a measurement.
{"material": "amorphous As₈Te₈₄Se₈", "family": "selector and phase-change alloys", "design": {"base": "Te", "second": "Se", "second_percent": 8, "third": "As", "third_percent": 8, "fourth": null, "fourth_percent": 0}, "nominal_atomic_percent": {"As": 8.0, "Se": 8.0, "Te": 84.0}, "method": "One cell of this glass. A learned potential (a NEP) made a melt of about 100 atoms at 1400 K. The DFT code then cooled it on r²SCAN+rVV10's own forces, from 1200 to 300 K at 14 K/ps under 0.3 GPa, at Γ, with large-core PAW datasets, a cutoff of 300 eV, a smearing of 0.15 eV, steps of 10 fs and a loose convergence of the electrons. It then relaxed the atoms and the volume at 0 K, with its usual datasets. One cell's values scatter about the glass's. The load was chosen to bring six trial glasses near their measured densities when a learned potential cooled them. So fast a quench leaves more disorder than a real glass has, and the composition may really crystallise or unmix. The DFT code calculated the cells in r²SCAN+rVV10 at Γ, without spin. A cell counts as relaxed if no force is over 0.15 eV/Å. A learned potential proposes how the ions follow a strain or a field, and directions in which it slides are pinned. That can leave one cell's modulus a fifth too high. The moduli are Voigt's averages, an upper bound. Neighbours are counted within 0.4 Å of the sum of their covalent radii but not across four-membered rings, and their means are over the atoms. The mean bond length averages each kind of bond's median. The formation energy is from the elements' crystals, in the same build and at the same cutoff but on their own k-meshes, with no correction. The electrons' responses are plain r²SCAN's. ε∞ and the Born charges are by perturbation theory, on a shifted 2×2×2 mesh. The spectrum is the DFT code's, of independent electrons on a 2×2×2 mesh, with the empty bands raised by HSE06's shift. Tauc's line is fitted where α is 100,000 to 400,000 per cm. The index is at 1550 nm, from that spectrum alone. The index leaves out the defects' absorption, below the Tauc gap or under 0.25 eV in r²SCAN. From that cut up to the foot of the range of Tauc's fit, or to 0.2 eV above the cut if that is higher, ε₂ is capped by a curve of Tauc's form, (1 − cut/E)², which is scaled to meet the spectrum there, so that ε₂ falls to zero with no step. That shape is a choice. The cut, and the share of ε₂ that the cap keeps, are the whole glass's. A nearly gapless cell's index can be a fifth from the others'. In plain r²SCAN this cell's gap is 0.53 eV at Γ, but 0.39 eV on the spectrum's mesh, so a gap at Γ overstates its band gap.", "check_against_measurements": "None of these values has been checked against measurements.", "atoms_in_the_cell": {"As": 8, "Se": 8, "Te": 84}, "density_g_per_cm3": 5.474, "mean_coordination": 2.14, "mean_bond_length_angstrom": 2.743, "formation_energy_ev_per_atom": 0.105, "refractive_index": 4.406, "tauc_gap_ev": 0.713, "electronic_dielectric_constant": 16.501, "hse06_gap_between_levels_at_gamma_ev": 0.765, "failures": ["It gave no elastic constants. The learned potential, which proposes the ions' moves, kept sliding into other minima.", "It gave no ions' response. The learned potential, which proposes the ions' moves, kept sliding into other minima."], "structure_relaxed_by_dft": {"cubic_cell_side_angstrom": 15.361, "positions_angstrom": {"As": [[5.347, 12.117, 5.02], [10.621, 10.2, 10.767], [6.668, 0.528, 11.135], [1.298, 11.558, 5.598], [5.156, 5.731, 6.734], [14.978, 14.936, 12.954], [4.238, 12.564, 8.628], [7.592, 12.028, 14.931]], "Se": [[4.913, 0.417, 12.78], [4.936, 1.079, 9.628], [14.858, 9.945, 5.157], [7.634, 13.031, 4.911], [5.855, 11.152, 7.614], [9.42, 12.114, 1.15], [11.177, 11.961, 9.22], [0.553, 1.752, 4.341]], "Te": [[13.956, 6.812, 0.532], [9.375, 14.468, 2.166], [5.055, 1.621, 6.746], [5.84, 0.631, 15.218], [4.581, 9.967, 11.86], [2.887, 10.26, 8.665], [6.712, 8.393, 9.323], [12.682, 14.503, 11.684], [9.122, 4.286, 12.9], [6.088, 8.471, 13.68], [0.851, 10.434, 10.512], [8.5, 9.774, 13.881], [0.014, 12.453, 13.84], [10.714, 8.054, 9.219], [11.586, 7.371, 14.602], [4.816, 3.094, 0.561], [6.827, 3.706, 6.314], [7.11, 13.147, 10.994], [11.204, 8.082, 5.908], [2.37, 0.078, 3.358], [14.834, 4.924, 12.888], [15.28, 13.646, 8.933], [10.395, 0.437, 15.296], [11.987, 1.224, 5.661], [12.934, 9.979, 11.984], [10.566, 4.561, 3.339], [10.553, 1.973, 12.302], [7.856, 7.789, 2.996], [0.189, 3.339, 1.159], [13.139, 10.92, 0.923], [13.314, 0.282, 9.233], [0.816, 12.764, 3.242], [1.462, 6.59, 11.449], [4.356, 6.201, 4.304], [0.333, 5.195, 8.794], [2.212, 2.746, 12.832], [0.348, 7.555, 7.156], [1.629, 5.333, 4.795], [0.289, 8.867, 14.872], [3.687, 13.772, 6.322], [1.851, 1.514, 15.345], [11.063, 9.285, 1.939], [12.085, 12.471, 4.349], [7.309, 3.887, 1.653], [8.685, 11.831, 8.363], [12.699, 1.514, 1.032], [11.812, 4.11, 0.811], [3.063, 9.664, 4.995], [8.87, 10.904, 5.641], [10.078, 5.598, 6.565], [5.268, 4.219, 10.188], [6.366, 10.05, 2.267], [4.382, 6.888, 10.293], [13.074, 11.089, 6.617], [12.338, 5.864, 12.246], [2.385, 3.539, 7.769], [6.402, 3.852, 12.688], [4.257, 9.086, 0.846], [14.268, 9.062, 8.998], [12.536, 7.404, 3.509], [4.802, 13.437, 2.603], [6.937, 7.624, 6.61], [13.889, 4.457, 4.907], [14.033, 14.449, 4.274], [4.44, 12.618, 12.807], [0.835, 1.378, 6.864], [12.705, 4.851, 7.349], [1.415, 5.831, 2.062], [6.326, 0.354, 3.114], [11.673, 3.039, 9.919], [9.186, 2.949, 8.497], [4.394, 2.195, 3.877], [2.52, 12.825, 14.862], [1.87, 9.113, 2.566], [7.977, 6.324, 0.649], [8.653, 6.736, 10.526], [11.792, 11.613, 13.982], [9.793, 2.042, 4.061], [8.806, 0.266, 8.459], [8.782, 13.651, 13.13], [2.32, 7.139, 14.093], [10.451, 14.452, 6.398], [15.23, 2.466, 11.374], [1.333, 14.965, 10.9]]}}, "youngs_modulus_gpa": null, "run_times": ["melt and quench on a learned NEP in LAMMPS, and an anneal on PET-MAD-S 1.6, of which only 4 hot melts are used here, 6 runs (100 atoms): 838 to 1,147 s each on 4 vCPUs (AMD EPYC).", "r²SCAN+rVV10 dynamics in the DFT code, for one of a quench's four stages, 16 runs (100 atoms): 171 to 291 s each on one H100.", "r²SCAN+rVV10 relaxation, 4 runs (100 atoms): 254 to 805 s each on 8 vCPUs (Intel Xeon).", "r²SCAN optical spectrum and HSE06 levels in the DFT code, 4 runs (100 atoms): 141 to 553 s each on 16 vCPUs (AMD EPYC, Intel Xeon).", "r²SCAN+rVV10 elastic constants in the DFT code, with the ions' moves proposed by the learned potential PET-MAD-S 1.6, 3 runs (100 atoms): 373 to 447 s each on 16 vCPUs (AMD EPYC).", "r²SCAN response to a field in the DFT code, 3 runs (100 atoms): 24 to 38 s each on one H100.", "r²SCAN+rVV10 force constants in the DFT code, along moves proposed by the learned potential PET-MAD-S 1.6, 2 runs (100 atoms): 202 to 240 s each on 16 vCPUs (AMD EPYC, Intel Xeon).", "elastic constants in the DFT code, with no result: 158 s on 16 vCPUs (Intel Xeon).", "r²SCAN+rVV10 force constants in the DFT code, with no result: 148 s on 16 vCPUs (AMD EPYC)."]}